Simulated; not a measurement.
{"formula": "LaBiSnO6", "space_group": "P-31c", "property": "orbital make-up of the electronic states", "method": {"name": "r²SCAN, with Löwdin's projections of the states", "program": "our DFT code", "known_error": "In our tests on 61 crystals, our DFT code and VASP agreed within 0.05 eV on a centre and 1 point on a share nine times in ten, but another choice of orbitals often changes a share by 10 to 60% of itself, and typically moves a centre by 0.1 eV, or by 0.3 for an early metal's d and 0.7 for a metal's p."}, "notes": ["Our DFT code projects the states on free atoms' orbitals, made orthogonal by Löwdin's method, and our own script averages over energy, so counts and shares are approximate.", "A shell's centre is the mean energy of the middle 80% of its filled states, over all its element's atoms, and its marks are the means around their 10% and 90% points. Its count includes its share of the bonds, so a formally empty shell has one too.", "What a shell has below the lowest energy that is counted, as in the 2s bands of N, O and F, is left out, so its count can be short.", "Energies are from the valence-band top, and states are counted down to −12 eV, or −17 for Bi 6s and Sn 5s. A shell may have gaps between its marks, so its centre is a mean and needn't be a level. Weight in a distant band can pull a mark far out, and the centre too.", "The shares of the highest filled and the lowest empty state are means over any states that are degenerate with them. Those within 0.3 eV can differ, since a flatter band nearby can outweigh that state.", "The rest of the states lies in shells that aren't named, such as most elements' outer s, or in no orbital, as between the atoms. Most metals' empty p shells aren't projected on, so their neighbours' counts and shares take in part of that weight.", "The d shell of La is wide enough to take in part of the neighbours' states, so its weight in the filled states can be too high.", "The f shell of La is empty in the free atom, so its count is mixed in from other states, and its weight in the filled states depends much on the projection.", "These states are calculated without spin–orbit coupling, which would split Bi 6p and Sn 5p.", "The remaining notes are on the crystal's structure and ground state.", "The gap in r²SCAN is typically 20 to 30% too narrow, by our tests."], "structure": {"cell": {"a": 5.469, "c": 10.428}, "sites": [["La", "2b", 0, 0, 0], ["Bi", "2c", "1/3", "2/3", 0.25], ["Sn", "2d", "2/3", "1/3", 0.25], ["O", "12i", 0.0045, 0.3656, 0.64]], "relaxed_in": "r²SCAN", "starting_structure": "a calculated one from the Alexandria database"}, "values": {"filled_shells": {"La 5d": {"electrons_per_atom": 1.0, "centre_eV": -2.07, "lower_mark_eV": -4.3, "upper_mark_eV": -0.6}, "La 4f": {"electrons_per_atom": 0.2, "centre_eV": -1.1, "lower_mark_eV": -3.6, "upper_mark_eV": -0.3}, "Bi 6s": {"electrons_per_atom": 1.0, "centre_eV": -8.2, "lower_mark_eV": -8.9, "upper_mark_eV": -7.8}, "Bi 6p": {"electrons_per_atom": 1.1, "centre_eV": -3.47, "lower_mark_eV": -4.1, "upper_mark_eV": -2.0}, "Sn 5s": {"electrons_per_atom": 0.6, "centre_eV": -5.45, "lower_mark_eV": -7.5, "upper_mark_eV": -5.2}, "Sn 5p": {"electrons_per_atom": 0.9, "centre_eV": -3.08, "lower_mark_eV": -4.1, "upper_mark_eV": -1.8}, "O 2p": {"electrons_per_atom": 4.9, "centre_eV": -1.54, "lower_mark_eV": -4.2, "upper_mark_eV": -0.3}}, "shares_within_0.3_eV_of_the_valence_band_top_percent": {"O 2p": 96, "La 5d": 1, "the rest": 2}, "shares_within_0.3_eV_of_the_conduction_band_bottom_percent": {"O 2p": 46, "Bi 6s": 23, "Sn 5s": 4, "La 4f": 1, "La 5d": 1, "the rest": 25}, "shares_of_the_highest_filled_state_percent": {"O 2p": 97, "La 5d": 1, "the rest": 2}, "shares_of_the_lowest_empty_state_percent": {"O 2p": 42, "Bi 6s": 20, "Sn 5s": 5, "the rest": 33}}, "ground_state": {"method": "r²SCAN", "program": "our DFT code", "energy_above_hull_meV_per_atom": 36, "magnetic_order": "none"}, "run_times": {"this_property": ["Our DFT code, r²SCAN single point with density of states (18 atoms, 108 k-points, 864-point k-mesh for the density of states): 28 s on 16 vCPUs (AMD EPYC)."]}}